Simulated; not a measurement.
{"formula": "Ca2PdAuAl4", "space_group": "Amm2", "property": "Bader charges", "method": {"name": "r²SCAN, with Bader's analysis of the density", "program": "our DFT code", "known_error": "In our tests on over 100 crystals, our DFT code's and VASP's mean charges of an element differed by 0.01 e in the median, and by about 0.3 e at most, in perchlorates, where our DFT code's match a calculation with all the electrons."}, "notes": ["Sites are numbered by element in the order of the structure's list, and are given only where an element's atoms differ by 0.05 e or more.", "A Bader charge is not an oxidation state: in a salt it's usually smaller, and in an alloy it also counts how the atoms share the space.", "Our own script averages the atoms' charges, and gives any maximum of the density on a bond between two like atoms of a non-metal or metalloid to those atoms.", "Electrons between the atoms, as in an electride, count as an atom's unless the density has a maximum there.", "The values leave out spin–orbit coupling."], "values": {"mean_charges_e": {"Ca": 1.37, "Pd": -3.01, "Au": -3.28, "Al": 0.89}, "charges_of_unlike_sites_e": {"Al1": 0.86, "Al2": 0.92}, "mean_basin_volumes_Å3": {"Ca": 14.0, "Pd": 33.2, "Au": 36.6, "Al": 15.7}}, "structure": {"cell": {"a": 7.216, "b": 4.262, "c": 10.458}, "sites": [["Ca", "2a", 0, 0, 0], ["Ca", "2b", 0.5, 0, 0.1233], ["Pd", "2a", 0, 0, 0.2766], ["Au", "2b", 0.5, 0, 0.8429], ["Al", "4c", 0.1896, 0, 0.7152], ["Al", "4c", 0.3021, 0, 0.4048]], "relaxed_in": "r²SCAN", "starting_structure": "a calculated one from the Open Quantum Materials Database"}, "ground_state": {"method": "r²SCAN", "program": "our DFT code", "energy_above_hull_meV_per_atom": 23, "magnetic_order": "none"}, "run_times": {"this_property": ["Our DFT code, r²SCAN single point with Bader charges (8 atoms, 576 k-points): 34 s on 4 vCPUs (AMD EPYC)."]}}